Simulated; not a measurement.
{"formula": "In6TeO12", "space_group": "R-3", "property": "shifts of the vibrations at Γ with pressure", "method": {"name": "harmonic modes at Γ, from force constants by perturbation theory in r²SCAN, in cells with 2% less and more volume, with the shape and atoms relaxed", "program": "The DFT code, with our own scripts for the modes and their slopes", "known_error": "In our tests on 14 insulators without moments, half of 62 measured slopes, all under 10 cm⁻¹ per GPa, were met within 0.4, and nine in ten within 1.1."}, "notes": ["A Grüneisen parameter is −d ln ν/d ln V, and a slope is that times the frequency over the bulk modulus, both at zero pressure and 0 K.", "In our tests, two codes' Grüneisen parameters differed by up to 0.15 for lines above 170 cm⁻¹, and mostly by up to 0.4 for those from 90 to 150, and none under 90 was compared. For a line near 90 cm⁻¹ that pressure softens fast, they were −5.9 and −4.4.", "Polar modes are taken at their transverse frequencies.", "The values leave out spin–orbit coupling.", "The remaining notes are on the crystal's structure and ground state.", "The gap of an oxide of Zn, Cd, In or tetravalent Sn in r²SCAN is often half the real one."], "structure": {"cell": {"a": 9.479, "c": 9.016}, "sites": [["In", "18f", 0.0361, 0.2507, 0.6447], ["Te", "3a", 0, 0, 0], ["O", "18f", 0.0221, 0.2207, 0.3962], ["O", "18f", 0.0272, 0.1839, 0.8842]], "relaxed_in": "r²SCAN", "starting_structure": "a calculated one from the Materials Project"}, "values": {"highest_mode_slope_cm-1_per_GPa": 5.5, "highest_mode_gruneisen_parameter": 1.3, "least_gruneisen_parameter_of_modes_from_50_cm-1": 0.89, "modes": [{"frequency_cm-1": 95, "symmetry": "Eg", "allowed_in": "Raman", "gruneisen_parameter": 1.3, "slope_cm-1_per_GPa": 0.7, "kinetic_energy_and_motion": "In 92%"}, {"frequency_cm-1": 103, "symmetry": "Au", "allowed_in": "infrared", "gruneisen_parameter": 1.8, "slope_cm-1_per_GPa": 1.1, "kinetic_energy_and_motion": "In 94%"}, {"frequency_cm-1": 116, "symmetry": "Ag", "allowed_in": "Raman", "gruneisen_parameter": 2.3, "slope_cm-1_per_GPa": 1.6, "kinetic_energy_and_motion": "In 69%, O 31%"}, {"frequency_cm-1": 121, "symmetry": "Eu", "allowed_in": "infrared", "gruneisen_parameter": 1.9, "slope_cm-1_per_GPa": 1.3, "kinetic_energy_and_motion": "In 73%"}, {"frequency_cm-1": 128, "symmetry": "Ag", "allowed_in": "Raman", "gruneisen_parameter": 1.7, "slope_cm-1_per_GPa": 1.2, "kinetic_energy_and_motion": "In 94%"}, {"frequency_cm-1": 146, "symmetry": "Eg", "allowed_in": "Raman", "gruneisen_parameter": 1.8, "slope_cm-1_per_GPa": 1.5, "kinetic_energy_and_motion": "In 93%"}, {"frequency_cm-1": 160, "symmetry": "Eu", "allowed_in": "infrared", "gruneisen_parameter": 1.2, "slope_cm-1_per_GPa": 1.1, "kinetic_energy_and_motion": "In 44%, O 41%"}, {"frequency_cm-1": 177, "symmetry": "Ag", "allowed_in": "Raman", "gruneisen_parameter": 0.95, "slope_cm-1_per_GPa": 1.0, "kinetic_energy_and_motion": "In 83%, O 17%"}, {"frequency_cm-1": 185, "symmetry": "Au", "allowed_in": "infrared", "gruneisen_parameter": 2.24, "slope_cm-1_per_GPa": 2.4, "kinetic_energy_and_motion": "Te 58%, In 26%, O 16%"}, {"frequency_cm-1": 194, "symmetry": "Eu", "allowed_in": "infrared", "gruneisen_parameter": 1.13, "slope_cm-1_per_GPa": 1.3, "kinetic_energy_and_motion": "In 87%"}, {"frequency_cm-1": 205, "symmetry": "Eg", "allowed_in": "Raman", "gruneisen_parameter": 1.4, "slope_cm-1_per_GPa": 1.7, "kinetic_energy_and_motion": "O 61%, In 39%"}, {"frequency_cm-1": 213, "symmetry": "Au", "allowed_in": "infrared", "gruneisen_parameter": 0.96, "slope_cm-1_per_GPa": 1.2, "kinetic_energy_and_motion": "In 84%"}, {"frequency_cm-1": 222, "symmetry": "Ag", "allowed_in": "Raman", "gruneisen_parameter": 1.45, "slope_cm-1_per_GPa": 1.9, "kinetic_energy_and_motion": "O 54%, In 46%"}, {"frequency_cm-1": 263, "symmetry": "Eg", "allowed_in": "Raman", "gruneisen_parameter": 1.16, "slope_cm-1_per_GPa": 1.8, "kinetic_energy_and_motion": "In 61%, O 39%"}, {"frequency_cm-1": 275, "symmetry": "Eu", "allowed_in": "infrared", "gruneisen_parameter": 0.98, "slope_cm-1_per_GPa": 1.6, "kinetic_energy_and_motion": "O 75%, Te 19%"}, {"frequency_cm-1": 278, "symmetry": "Au", "allowed_in": "infrared", "gruneisen_parameter": 0.98, "slope_cm-1_per_GPa": 1.6, "kinetic_energy_and_motion": "O 87%"}, {"frequency_cm-1": 331, "symmetry": "Au", "allowed_in": "infrared", "gruneisen_parameter": 1.39, "slope_cm-1_per_GPa": 2.7, "kinetic_energy_and_motion": "O 89%"}, {"frequency_cm-1": 332, "symmetry": "Eg", "allowed_in": "Raman", "gruneisen_parameter": 1.39, "slope_cm-1_per_GPa": 2.7, "kinetic_energy_and_motion": "O 97%"}, {"frequency_cm-1": 337, "symmetry": "Ag", "allowed_in": "Raman", "gruneisen_parameter": 1.25, "slope_cm-1_per_GPa": 2.5, "kinetic_energy_and_motion": "O 100%"}, {"frequency_cm-1": 364, "symmetry": "Eu", "allowed_in": "infrared", "gruneisen_parameter": 1.41, "slope_cm-1_per_GPa": 3.0, "kinetic_energy_and_motion": "O 96%"}, {"frequency_cm-1": 393, "symmetry": "Eu", "allowed_in": "infrared", "gruneisen_parameter": 0.99, "slope_cm-1_per_GPa": 2.3, "kinetic_energy_and_motion": "O 68%, Te 26%"}, {"frequency_cm-1": 414, "symmetry": "Eg", "allowed_in": "Raman", "gruneisen_parameter": 1.31, "slope_cm-1_per_GPa": 3.2, "kinetic_energy_and_motion": "O 93%"}, {"frequency_cm-1": 434, "symmetry": "Au", "allowed_in": "infrared", "gruneisen_parameter": 1.57, "slope_cm-1_per_GPa": 4.0, "kinetic_energy_and_motion": "O 89%"}, {"frequency_cm-1": 448, "symmetry": "Au", "allowed_in": "infrared", "gruneisen_parameter": 0.92, "slope_cm-1_per_GPa": 2.4, "kinetic_energy_and_motion": "O 92%"}, {"frequency_cm-1": 457, "symmetry": "Eg", "allowed_in": "Raman", "gruneisen_parameter": 1.22, "slope_cm-1_per_GPa": 3.3, "kinetic_energy_and_motion": "O 97%"}, {"frequency_cm-1": 461, "symmetry": "Ag", "allowed_in": "Raman", "gruneisen_parameter": 0.89, "slope_cm-1_per_GPa": 2.4, "kinetic_energy_and_motion": "O 99%"}, {"frequency_cm-1": 497, "symmetry": "Ag", "allowed_in": "Raman", "gruneisen_parameter": 1.27, "slope_cm-1_per_GPa": 3.7, "kinetic_energy_and_motion": "O 99%"}, {"frequency_cm-1": 510, "symmetry": "Eu", "allowed_in": "infrared", "gruneisen_parameter": 1.39, "slope_cm-1_per_GPa": 4.1, "kinetic_energy_and_motion": "O 91%"}, {"frequency_cm-1": 551, "symmetry": "Au", "allowed_in": "infrared", "gruneisen_parameter": 1.62, "slope_cm-1_per_GPa": 5.2, "kinetic_energy_and_motion": "O 97%"}, {"frequency_cm-1": 574, "symmetry": "Eu", "allowed_in": "infrared", "gruneisen_parameter": 1.34, "slope_cm-1_per_GPa": 4.5, "kinetic_energy_and_motion": "O 97%"}, {"frequency_cm-1": 589, "symmetry": "Eg", "allowed_in": "Raman", "gruneisen_parameter": 1.76, "slope_cm-1_per_GPa": 6.1, "kinetic_energy_and_motion": "O 99%"}, {"frequency_cm-1": 623, "symmetry": "Ag", "allowed_in": "Raman", "gruneisen_parameter": 1.42, "slope_cm-1_per_GPa": 5.2, "kinetic_energy_and_motion": "O 94%"}, {"frequency_cm-1": 636, "symmetry": "Au", "allowed_in": "infrared", "gruneisen_parameter": 1.23, "slope_cm-1_per_GPa": 4.6, "kinetic_energy_and_motion": "O 93%; stretches Te–O"}, {"frequency_cm-1": 652, "symmetry": "Eu", "allowed_in": "infrared", "gruneisen_parameter": 1.43, "slope_cm-1_per_GPa": 5.5, "kinetic_energy_and_motion": "O 94%; stretches Te–O"}, {"frequency_cm-1": 676, "symmetry": "Eg", "allowed_in": "Raman", "gruneisen_parameter": 1.32, "slope_cm-1_per_GPa": 5.2, "kinetic_energy_and_motion": "O 99%"}, {"frequency_cm-1": 725, "symmetry": "Ag", "allowed_in": "Raman", "gruneisen_parameter": 1.3, "slope_cm-1_per_GPa": 5.5, "kinetic_energy_and_motion": "O 100%; stretches Te–O"}], "bulk_modulus_GPa": 171, "percent_change_of_axes_for_1_percent_of_volume": {"a": 0.34, "c": 0.32}}, "ground_state": {"method": "r²SCAN", "program": "dft", "energy_above_hull_meV_per_atom": 4, "magnetic_order": "none"}, "notes_on_the_results": {"notes": ["A separate calculation of its harmonic spectrum, by frozen waves, found no imaginary mode at its own wavevectors."]}, "run_times": {"this_property": ["r²SCAN relaxation in a fixed cell, 5 runs (19 atoms, 160 k-points): from 9 s (1 step) to 18 s (5 steps) on 16 vCPUs, summing to 60 s.", "r²SCAN DFPT Γ-point phonons with their ground state, 3 runs (19 atoms, 81 k-points): 37 to 46 s each on 16 vCPUs (AMD EPYC), summing to 2.1 min.", "Together these used 49 vCPU-minutes."]}}